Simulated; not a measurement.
{"formula": "CH3NH3SnI3", "space_group": "Pm", "property": "relaxed structure and formation energy", "method": {"name": "r²SCAN+rVV10", "program": "dft", "known_error": "On molecular and organic crystals with hydrogen in our tests, none with a Hubbard U, it put 14 formation energies 0.1 eV per atom below their measured enthalpies, and made volumes 5% too small, on average. Its competing phases and elements may have used any of our builds. Put on one zero, their energies agreed within 0.13 meV per atom in nine of ten, but about one magnetic run in fifty ended in another state."}, "notes": ["DFT took every step of the relaxation. No distortion of lower symmetry was looked for, except any that an order of spins or orbitals brings, so the crystal may be unstable against one.", "The values with spin–orbit coupling rest on a further run, with no atom moved. All the others leave it out.", "The hull is built from a list of measured and predicted phases of these elements, in the same method. Most of those were relaxed by a learned potential and then loosely by DFT, which in a few left the potential's cell as it was.", "The formation energy leaves out zero-point energy, which matters with so much hydrogen, and in our tests those of compounds rich in N–H bonds lay 0.06 to 0.19 eV per atom below their measured enthalpies.", "An organic compound can lie far above the hull and still keep, since its bonds change only over high barriers.", "A label such as H1 counts that element's sites, in the structure's order.", "Another structure of this formula may hold other molecules, as an isomer does, and then isn't a form of the same compound.", "Its two gaps alone don't show whether spin–orbit coupling has inverted the bands.", "With spin–orbit coupling a gap in r²SCAN+rVV10 is usually too narrow, unless the bands are inverted, so it needn't be nearer the real one than the gap without."], "caution": "Some of these results are doubtful; see the notes after them.", "structure": {"cell": {"a": 6.243, "b": 6.178, "c": 6.251, "beta": 93.44}, "sites": [["N", "1a", 0, 0, 0], ["H", "1a", 0.1607, 0, 1.0434], ["H", "1a", 0.6985, 0, 0.1332], ["H", "2c", 0.9703, 0.1347, 0.9055], ["H", "2c", 0.9039, 0.1447, 0.2841], ["Sn", "1b", 0.4181, 0.5, 0.6261], ["C", "1a", 0.8665, 0, 0.19], ["I", "1a", 0.4337, 0, 0.6406], ["I", "1b", 0.3799, 0.5, 0.152], ["I", "1b", 0.9073, 0.5, 0.6695]], "relaxed_in": "r²SCAN+rVV10", "before_relaxation": {"source": "a calculated one from the Alexandria database", "space_group": "Pm", "cell": {"a": 6.511, "b": 6.31, "c": 6.513, "beta": 94.08}, "sites": [["N", "1a", 0, 0, 0], ["H", "1a", 0.1591, 0, 0.9968], ["H", "1a", 0.7615, 0, 0.2037], ["H", "2c", 0.9478, 0.1333, 0.9177], ["H", "2c", 0.9897, 0.1424, 0.293], ["Sn", "1b", 0.4497, 0.5, 0.6568], ["C", "1a", 0.9301, 0, 0.2133], ["I", "1a", 0.4604, 0, 0.7188], ["I", "1b", 0.3988, 0.5, 0.2067], ["I", "1b", 0.9198, 0.5, 0.7071]]}}, "values": {"formation_energy_eV_per_atom": -0.393, "energy_above_hull_meV_per_atom": 41, "cohesive_energy_eV_per_atom": 3.25, "band_gap_eV": 0.57, "gap_is_direct": false, "least_direct_gap_eV": 0.58, "density_g_per_cm3": 3.67, "volume_Å3_per_atom": 20.05, "magnetic_order": "none", "formation_energy_with_spin_orbit_eV_per_atom": -0.386, "band_gap_with_spin_orbit_eV": 0.25, "least_direct_gap_with_spin_orbit_eV": 0.25, "dimensions_of_bonding": 3, "is_polar": true, "nearest_neighbours_Å": {"N–H": 1.02, "H–C": 1.09, "H–I": 2.71, "Sn–I": 2.96}, "neighbours": {"N": "3 H (1 at 1.02 and 2 at 1.03 Å) and 1 C at 1.49 Å", "H1": "1 N at 1.02 Å, facing 1 I at 3.12 Å (N–H···I 111°)", "H2 and H4": "1 C at 1.09 Å", "H3": "1 N at 1.03 Å, facing 1 I at 2.71 Å (N–H···I 177°)", "Sn": "6 I at 2.96 to 3.31 Å [SnI₆ octahedron, uneven bonds, angles 78 to 96°]", "C": "3 H at 1.09 Å and 1 N at 1.49 Å", "I1 and I2": "2 Sn at 2.96 to 3.31 Å (171 to 175° apart)", "I3": "2 H at 2.71 Å (bonded to other atoms) and 2 Sn at 3.05 and 3.22 Å (Sn–I–Sn 170°)"}, "lowest_mixture_of_other_formulas": [{"formula": "NH4I", "space_group": "P4/nmm", "share_of_atoms": 0.5, "formation_energy_eV_per_atom": -0.499, "structure_is_from": "the Materials Project"}, {"formula": "SnI2", "space_group": "P3m1", "share_of_atoms": 0.25, "formation_energy_eV_per_atom": -0.523, "structure_is_by_analogy": true}, {"formula": "CH4", "space_group": "I-43m", "share_of_atoms": 0.208, "formation_energy_eV_per_atom": -0.258, "structure_is_from": "the Materials Project"}, {"formula": "C", "share_of_atoms": 0.042}], "energy_above_that_mixture_meV_per_atom": 41}, "notes_on_the_results": {"notes": ["With a gap as narrow as this crystal's, r²SCAN+rVV10 can put the wrong valley lowest, as it does in Ge.", "The crystal's relaxation moved far from the starting structure.", "Through its 6 I, Sn shares corners with 6 Sn (Sn–I–Sn 170 to 175°). That count leaves out N and C.", "The crystal's strongest bonds, judged by their lengths, formed layers before its relaxation, and now form a three-dimensional network. A bond that joins them, Sn–I, has shortened from 3.62 to 3.31 Å.", "The formation energy is relative to N₂ molecules, H₂ molecules, grey Sn, graphite and solid I₂.", "Another structure of this formula, one from the Materials Project in space group Pnma, lies 5 meV per atom below the crystal. That structure has a formation energy of −0.398 eV per atom and 19.5 Å³ per atom, and is listed with 48 atoms in its primitive cell. On its own mesh of k-points, that structure's gap is 0.8 eV in r²SCAN+rVV10 (a full calculation, which looks between those k-points, may find it up to 1 eV narrower, or closed).", "No moments survive from a start with parallel spins.", "The band gap is indirect, from the zone-boundary point k = (0.5, 0.5, −0.5) to a point near k = (0.51, 0.48, −0.46). At their nearest, the two edges' k-points lie 0.05 Å⁻¹ apart. The least direct gap lies at the zone-boundary point k = (0.5, 0.5, −0.5). Here k is in the reciprocal axes of the conventional cell.", "At its size, the gap in r²SCAN+rVV10 is typically 20 to 40% too narrow, by our tests, and can be under half the real one."]}, "run_times": {"relaxation_and_ground_state": ["The learned potential PET-MAD, first guess at the structure, which DFT may not use (12 atoms): 21 s on 4 vCPUs (AMD EPYC).", "r²SCAN+rVV10 single point, 3 runs (12 atoms): from 11 s (48 k-points) to 21 s (36 k-points, spin-polarised) on 4 vCPUs (Intel Xeon), summing to 51 s.", "r²SCAN+rVV10 relaxation, 5 runs (12 atoms): from 10 s (36 k-points, 5 steps) to 26 s (150 k-points, 6 steps) on 16 vCPUs (Intel Xeon), summing to 83 s.", "r²SCAN+rVV10 relaxation (12 atoms, 24 k-points, 7 steps): 20 s on 4 vCPUs (Intel Xeon).", "r²SCAN+rVV10 single point with band energies, 3 runs (12 atoms, 96 k-points): from 4 s (bands at 15 k-points) to 14 s (bands at 180 k-points) on 16 vCPUs, summing to 25 s.", "r²SCAN+rVV10 single point with band energies, 2 runs (12 atoms, 96 k-points): 14 s (bands at 10 k-points) and 15 s (bands at 5 k-points) on 4 vCPUs (Intel Xeon).", "r²SCAN+rVV10+SOC single point with band energies, 2 runs (12 atoms, 48 k-points): 7 s (bands at 15 k-points) and 24 s (with a search for the band edges over many further k-points) on 16 vCPUs.", "Together these used 45 vCPU-minutes."]}}